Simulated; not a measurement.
{"material": "amorphous Y₀.₆Be₀.₄O₁.₁₁N₀.₁₂ on 4H-SiC", "family": "amorphous insulators on GaN and silicon carbide", "design": {"channel": "4H-SiC", "host": "Y", "guest": "Be", "share": 0.4, "nitrogen": 0.1}, "what": "band alignment of amorphous Y₀.₆Be₀.₄O₁.₁₁N₀.₁₂ on 4H-SiC(0001)", "method": "The line-up is the mean of 10 stacks in r²SCAN, and the insulator's edges are the median of 6 vibrating cells in dielectric-dependent PBE0. All were quenched with the learned potential PET-MAD. The channel's edges are HSE06's, with spin–orbit coupling. The code is our DFT code, but for the channel's lattice and spin–orbit shift and the permittivity, which are VASP's. The interfaces are abrupt, with no interlayer. A stack has a gap if r²SCAN gives it over 0.3 eV at its one k-point. The others are averaged in, and the barriers are unsound if they are the majority. The optical permittivity is from r²SCAN in VASP.", "check_against_measurements": {"summary": "Barriers for holes were compared with 18 photoemission values from three groups, mostly of simple oxides on GaN. A change of insulator within one group's values was 0.63 eV off, against 1.03 eV for predicting no change, but among the metal oxides alone it was hardly better than predicting no change. Barriers for electrons failed the same check (1.6 eV off, no better than no change), and oxynitrides, the interface's own dipole and the other properties are unchecked.", "properties": {"barrier for holes": {"bar": "missed, with an error in a change of 0.63 eV, where 0.5 was allowed and predicting no change gives 1.03", "least_change_taken_as_resolved": "0.65 eV"}}, "failed": {"barrier for electrons": "an error in a change of 1.63 eV, against a bar of 0.50 and 1.60 for predicting no change"}}, "known_limit": "Against 12 measured cases on GaN and SiC, ten of this method's conduction edges were within about 0.8 eV, as often high as low. MgO's was about 3 eV too low, and that of an oxide of Al and Ti 1.5 eV too high. So a change in the barrier for electrons between insulators was no better than predicting none.", "caveats": ["By our own rule, a cell is partly crystallised if its cations' strongest Bragg peak is over half a perfect crystal's. Glassy ones have 0.15 to 0.4 of it, and some lie between.", "The hybrid's gaps of these glasses can miss those of real films by about 2 eV either way. Silica's is 9.9 eV against a measured 8.9 (Afanas'ev and Stesmans, 2000), and MgO's barriers on GaN are 2.3 eV for holes and 0.1 for electrons, against a measured 1.2 and 2.8 (Supardan and colleagues, 2019)."], "percent_of_stacks_with_a_gap": 100.0, "channel_gap_ev": 3.137, "values": {"electron_barrier_ev": 0.402, "hole_barrier_ev": 1.584, "insulator_gap_ev": 5.123, "density_g_cm3": 4.492, "optical_permittivity": 3.785}, "standard_errors_of_sampling": {"electron_barrier_ev": 0.136, "hole_barrier_ev": 0.123, "insulator_gap_ev": 0.128, "density_g_cm3": 0.038, "optical_permittivity": 0.023}, "partly_crystallised_but_counted_with_the_rest": {"stacks": "0 of 10", "cells_of_the_glass": "0 of 6"}, "definitions": "The barrier for holes is the channel's valence edge less the insulator's, and that for electrons is the insulator's conduction edge less the channel's. By our own rule, the glass's valence edge passes over one filled level for every 20 anions, which in oxides usually puts it 0.2 to 0.7 eV under the highest, and with nitrogen can put it further. Its conduction edge passes over up to as many empty levels that are spread over fewer than ten atoms.", "run_times": ["r²SCAN and HSE06 on the channel's crystal in our DFT code (8 atoms): 8 s on 16 vCPUs (Intel Xeon).", "melt, quench and vibrations of the glass with PET-MAD, 6 runs (112 atoms): 2,120 to 2,527 s each on 4 vCPUs (AMD EPYC).", "r²SCAN relaxation of the glass in our DFT code, 6 runs (112 atoms): 269 to 665 s each on 16 vCPUs (Intel Xeon).", "levels of the glass in our DFT code, once with HSE06 and twice with dielectric-dependent PBE0, 6 runs (112 atoms): 243 to 644 s each on 16 vCPUs (Intel Xeon).", "melt and quench of the insulator on the channel with PET-MAD, 10 runs (287 atoms): 723 to 2,411 s each on 16 vCPUs (AMD EPYC, Intel Xeon).", "r²SCAN relaxation of the stack in our DFT code, 10 runs (383 atoms): 186 to 291 s each on 16 vCPUs (Intel Xeon)."]}